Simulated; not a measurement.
{"formula": "Pb4SnTeS4", "space_group": "R3m", "property": "electric field gradients and quadrupole couplings", "method": {"name": "r²SCAN+rVV10", "program": "dft", "known_error": "In our tests on 74 crystals, 83 quadrupole couplings of various elements lay typically 10% from the measured ones, and within 25% four times in five, though small ones can be far off."}, "notes": ["The gradients are for atoms at rest. Vzz is the tensor's principal value of largest size. A coupling is the size of eQVzz/h, for the isotope's tabulated quadrupole moment Q (Stone, IAEA, INDC(NDS)-0833, 2021). A site's number counts its element's sites in the structure's order.", "Spin–orbit coupling is left out, which can move the gradients at and beside Pb, Sn and Te. In our tests it moved some heavy elements' by next to nothing, and Bi's in Bi₂Se₃ by over half.", "We haven't compared a gradient at Pb1, Pb2, Pb3 and Pb4 with measurement, so the known error doesn't cover it.", "The remaining notes are on the crystal's structure and ground state.", "Without spin–orbit coupling, the gap in r²SCAN+rVV10 of a compound of Pb, Bi or Po can be far wider than the real one, as it is in PbTe and Bi₂Te₃.", "With spin–orbit coupling a gap in r²SCAN+rVV10 is usually too narrow, so it needn't be nearer the real one than the gap without."], "structure": {"cell": {"a": 4.259, "c": 52.004}, "sites": [["Pb", "3a", 0, 0, 0], ["Pb", "3a", 0, 0, 0.1942], ["Pb", "3a", 0, 0, 0.398], ["Pb", "3a", 0, 0, 0.7962], ["Sn", "3a", 0, 0, 0.5901], ["Te", "3a", 0, 0, 0.2938], ["S", "3a", 0, 0, 0.097], ["S", "3a", 0, 0, 0.4953], ["S", "3a", 0, 0, 0.6988], ["S", "3a", 0, 0, 0.8936]], "relaxed_in": "r²SCAN+rVV10", "starting_structure": "a calculated one from the Materials Project"}, "values": {"sites": {"Pb1": {"Vzz_1e21_V_per_m2": -1.78, "asymmetry": 0.0}, "Pb2": {"Vzz_1e21_V_per_m2": 0.13, "asymmetry": 0.0}, "Pb3": {"Vzz_1e21_V_per_m2": 0.68, "asymmetry": 0.0}, "Pb4": {"Vzz_1e21_V_per_m2": 0.49, "asymmetry": 0.0}, "Sn": {"Vzz_1e21_V_per_m2": -0.43, "asymmetry": 0.0}, "Te": {"Vzz_1e21_V_per_m2": 11.5, "asymmetry": 0.0}, "S1": {"Vzz_1e21_V_per_m2": -0.65, "asymmetry": 0.0, "Vzz_axis": "along c", "isotope": "33S", "quadrupole_coupling_size_MHz": 1.1, "highest_NQR_line_MHz": 0.548}, "S2": {"Vzz_1e21_V_per_m2": -0.67, "asymmetry": 0.0, "Vzz_axis": "along c", "isotope": "33S", "quadrupole_coupling_size_MHz": 1.13, "highest_NQR_line_MHz": 0.566}, "S3": {"Vzz_1e21_V_per_m2": -0.73, "asymmetry": 0.0, "Vzz_axis": "along c", "isotope": "33S", "quadrupole_coupling_size_MHz": 1.23, "highest_NQR_line_MHz": 0.614}, "S4": {"Vzz_1e21_V_per_m2": -1.49, "asymmetry": 0.0, "Vzz_axis": "along c", "isotope": "33S", "quadrupole_coupling_size_MHz": 2.5, "highest_NQR_line_MHz": 1.25}}}, "ground_state": {"method": "r²SCAN+rVV10", "program": "dft", "energy_above_hull_meV_per_atom": 28, "magnetic_order": "none"}, "notes_on_the_results": {"notes": ["By Löwdin's projections, S2's p orbital along the axis of Vzz holds 1.58 electrons, and the two across it 1.56 each on average; S3's p orbital along the axis of Vzz holds 1.57 electrons, and the two across it 1.55 each on average; S4's p orbital along the axis of Vzz holds 1.57 electrons, and the two across it 1.53 each on average. These counts move charge from anions to cations, so they compare only between sites with like neighbours, and to about 0.03 electron. In our tests an imbalance of under 0.2 electron followed the gradient poorly."]}, "run_times": {"this_property": ["r²SCAN+rVV10 single point with electric field gradients (10 atoms, 169 k-points): 27 s on 4 vCPUs (AMD EPYC).", "r²SCAN+rVV10 single point (10 atoms, 169 k-points): 49 s on 4 vCPUs (Intel Xeon).", "Together these used 5.1 vCPU-minutes."]}}